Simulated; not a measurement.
{"formula": "CaSnF6", "space_group": "Fm-3m", "property": "dielectric response", "method": {"name": "r²SCAN perturbation theory, at 0 K", "program": "dft", "known_error": "In our tests against measurements, in r²SCAN, electronic permittivities of main-group and closed-shell compounds were typically 4% too high (65 crystals), and static ones under 20 were 4% off (85, mostly measured at room temperature)."}, "notes": ["The indices and the reflectance, at normal incidence, hold well below the gap and above the vibrations, and the polarisability is by Clausius and Mossotti's relation.", "Tensors have x along a and y in the plane of a and b, and a Born tensor is that of the atom at its site's listed position, with a row for each direction of the field.", "The listed frequencies are harmonic, at Γ and transverse, with each degenerate set given once, and a negative one is imaginary. Stability away from Γ wasn't calculated.", "The values leave out spin–orbit coupling.", "The remaining notes are on the crystal's structure and ground state.", "The gap of a halide in r²SCAN is typically 25 to 35% too narrow, by our tests."], "caution": "Some of these results are doubtful; see the notes after them.", "structure": {"cell": {"a": 8.427}, "sites": [["Ca", "4a", 0, 0, 0], ["Sn", "4b", 0.5, 0.5, 0.5], ["F", "24e", 0.2664, 0, 0]], "relaxed_in": "r²SCAN", "starting_structure": "a calculated one from the Materials Project"}, "values": {"static_permittivity": 4.45, "electronic_permittivity": 1.84, "ionic_permittivity": 2.61, "refractive_index": 1.36, "principal_refractive_indices": [1.355, 1.355, 1.355], "birefringence": 0.0, "reflectance_below_the_gap": 0.023, "electronic_polarisability_Å3_per_formula_unit": 7.79, "static_permittivity_tensor": [[4.45, 0, 0], [0, 4.45, 0], [0, 0, 4.45]], "electronic_permittivity_tensor": [[1.84, 0, 0], [0, 1.84, 0], [0, 0, 1.84]], "born_charges_e": [{"site": "Ca", "mean": 2.49}, {"site": "Sn", "mean": 3.67}, {"site": "F", "mean": -1.03, "tensor": [[-1.77, 0, 0], [0, -0.66, 0], [0, 0, -0.66]]}], "infrared_active_frequencies_cm-1": [190, 283, 568], "permittivity_that_each_adds": [2.12, 0.04, 0.45], "other_optical_frequencies_cm-1": [-24, 137, 232, 493, 629], "highest_polar_longitudinal_frequency_cm-1": 643}, "ground_state": {"method": "r²SCAN", "program": "dft", "energy_above_hull_meV_per_atom": 0, "magnetic_order": "none"}, "notes_on_the_results": {"notes": ["Of the 2.61 that the ions add to the mean permittivity, 2.12 comes from the vibration at 190 cm⁻¹ (kinetic energy 65% F and 28% Ca) and 0.45 from that at 568 cm⁻¹ (84% F and 15% Sn).", "The lowest optical vibration's kinetic energy is 100% F, and the highest one's 100% F.", "The lowest frequency is too near zero to tell whether the crystal would distort, since for such a vibration a real one under 29 cm⁻¹ can't be told from an imaginary one.", "The structure's symmetry forbids piezoelectricity."]}, "run_times": {"this_property": ["r²SCAN DFPT Γ-point phonons, permittivity and Born charges with their ground state (8 atoms, 4×4×4 k-mesh): 64 s on 4 vCPUs (AMD EPYC)."]}}